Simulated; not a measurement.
{"formula": "NbI5Br", "space_group": "Cm", "property": "Bader charges", "method": {"name": "r²SCAN+rVV10, with Bader's analysis of the density", "program": "our DFT code", "known_error": "In our tests on over 100 crystals, our DFT code's and VASP's mean charges of an element differed by 0.01 e in the median, and by about 0.3 e at most, in perchlorates, where our DFT code's match a calculation with all the electrons."}, "notes": ["Sites are numbered by element in the order of the structure's list, and are given only where an element's atoms differ by 0.05 e or more.", "A Bader charge is not an oxidation state: in a salt it's usually smaller, and in an alloy it also counts how the atoms share the space.", "Our own script averages the atoms' charges, and gives any maximum of the density on a bond between two like atoms of a non-metal or metalloid to those atoms.", "Electrons between the atoms, as in an electride, count as an atom's unless the density has a maximum there.", "The values leave out spin–orbit coupling."], "caution": "The crystal's structure or ground state is in some doubt; see the notes after the results.", "structure": {"cell": {"a": 10.627, "b": 10.961, "c": 6.337, "beta": 122.93}, "sites": [["Nb", "2a", 0, 0, 0], ["I", "2a", 0.2706, 0, 0.9407], ["I", "2a", 0.3009, 0, 0.469], ["I", "2a", 0.7198, 0, 0.5913], ["I", "4b", 0.0365, 0.2396, 0.9678], ["Br", "2a", 0.9175, 0, 0.2884]], "relaxed_in": "r²SCAN+rVV10", "starting_structure": "a calculated one from the Alexandria database"}, "values": {"mean_charges_e": {"Nb": 1.8, "I": -0.28, "Br": -0.41}, "charges_of_unlike_sites_e": {"I1": -0.18, "I2": -0.2, "I3": -0.34, "I4": -0.33}, "mean_basin_volumes_Å3": {"Nb": 14.5, "I": 47.4, "Br": 37.8}}, "ground_state": {"method": "r²SCAN+rVV10", "program": "our DFT code", "energy_above_hull_meV_per_atom": 118, "magnetic_order": "none"}, "notes_on_the_results": {"notes": ["The basins leave out 7% of the cell, where the density is under 0.001 electrons per bohr³.", "The remaining notes are on the crystal's structure and ground state.", "In our runs, under 1% of the halogen-rich crystals that began from a measured structure were metals without moments. So the real crystal may distort, split its valences or take moments, and have a gap, though HSE06 seldom opened one in such a metal's own structure."]}, "run_times": {"this_property": ["Our DFT code, r²SCAN+rVV10 single point with Bader charges (7 atoms, 288 k-points): 47 s on 16 vCPUs (Intel Xeon)."]}}